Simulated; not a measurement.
{"series": "on several surfaces: HfCl₄ swaps Cl for the hydrogen of X–H", "what_changes": "the surface", "about": "These values are gathered from the members' own records, and the series may have further members that aren't given here. A pair of members is compared in the methods that have both. The methods disagree on it if two put it in opposite orders, each by more than any stated margin, and it's otherwise too close to tell if one is within that margin. Signs are counted likewise. A percentage is null where the mean size is within the margin. Agreement between methods doesn't show that they're right.", "quantities": [{"quantity": "the barrier from the lowest earlier minimum on the surface to the saddle, in eV", "methods_and_checks": ["Plane-wave PAW DFT on slabs in the DFT code, with no zero-point terms. A learned potential proposed the structures, r²SCAN+rVV10 converged them, and any other method is a single point on those. This sort of step hasn't been checked against measurements. Where 17 of our saddles' energies from the gas were set against experiments, mostly for small molecules on silicon and metals, r²SCAN+rVV10 was off by 0.38 eV on average (70% of their mean size), and too low in 16. On the same structures the error was 0.30 eV (55%) in rev-vdW-DF2, 0.28 eV (51%) in RPBE. RPBE has no dispersion term, so can put a state that dispersion binds, as it does a large adsorbed molecule, far too high. The methods' agreement is therefore also counted without it."], "members": [{"member": "Ge(100)-(2×1), with one H on each dimer atom", "r²SCAN+rVV10": 1.24, "HSE06-D3(BJ)": 1.23, "rev-vdW-DF2": 1.1, "RPBE": 0.96, "ωB97M-V": 1.36}, {"member": "Si(100)-(2×1), with one H on each dimer atom", "r²SCAN+rVV10": 1.15, "HSE06-D3(BJ)": 1.11, "rev-vdW-DF2": 1.1, "RPBE": 1.17, "ωB97M-V": 1.23}], "agreement": {"margin": 0.03, "all methods but RPBE": {"on_each_member's_sign": {"agree": 2, "disagree": 0}, "on_each_pair's_order": {"agree": 0, "disagree": 0, "too_close_to_tell": 1}}, "all methods": {"on_each_member's_sign": {"agree": 2, "disagree": 0}, "on_each_pair's_order": {"agree": 0, "disagree": 1}}, "HSE06-D3(BJ) against r²SCAN+rVV10": {"on_each_member's_sign": {"agree": 2, "disagree": 0}, "on_each_pair's_order": {"agree": 1, "disagree": 0}, "mean_difference": -0.025, "mean_absolute_difference_as_percent_of_the_mean_size": 2.1, "mean_absolute_difference_in_changes_between_members_as_percent_of_their_mean_size": 33.3}, "rev-vdW-DF2 against r²SCAN+rVV10": {"on_each_member's_sign": {"agree": 2, "disagree": 0}, "on_each_pair's_order": {"agree": 0, "disagree": 0, "too_close_to_tell": 1}, "mean_difference": -0.095, "mean_absolute_difference_as_percent_of_the_mean_size": 7.9, "mean_absolute_difference_in_changes_between_members_as_percent_of_their_mean_size": 100.0}, "ωB97M-V against r²SCAN+rVV10": {"on_each_member's_sign": {"agree": 2, "disagree": 0}, "on_each_pair's_order": {"agree": 1, "disagree": 0}, "mean_difference": 0.1, "mean_absolute_difference_as_percent_of_the_mean_size": 8.4, "mean_absolute_difference_in_changes_between_members_as_percent_of_their_mean_size": 44.4}, "RPBE against r²SCAN+rVV10": {"on_each_member's_sign": {"agree": 2, "disagree": 0}, "on_each_pair's_order": {"agree": 0, "disagree": 1}, "mean_difference": -0.13, "mean_absolute_difference_as_percent_of_the_mean_size": 12.6, "mean_absolute_difference_in_changes_between_members_as_percent_of_their_mean_size": 333.3}}}, {"quantity": "the largest rise on the whole way from the reactants to the products, any desorption included, in eV", "methods_and_checks": ["Plane-wave PAW DFT on slabs in the DFT code, with no zero-point terms. A learned potential proposed the structures, r²SCAN+rVV10 converged them, and any other method is a single point on those. This sort of step hasn't been checked against measurements. Where 17 of our saddles' energies from the gas were set against experiments, mostly for small molecules on silicon and metals, r²SCAN+rVV10 was off by 0.38 eV on average (70% of their mean size), and too low in 16. On the same structures the error was 0.30 eV (55%) in rev-vdW-DF2, 0.28 eV (51%) in RPBE. RPBE has no dispersion term, so can put a state that dispersion binds, as it does a large adsorbed molecule, far too high. The methods' agreement is therefore also counted without it."], "members": [{"member": "Ge(100)-(2×1), with one H on each dimer atom", "r²SCAN+rVV10": 1.9, "HSE06-D3(BJ)": 2.03, "rev-vdW-DF2": 1.69, "RPBE": 1.47, "ωB97M-V": 1.93}, {"member": "Si(100)-(2×1), with one H on each dimer atom", "r²SCAN+rVV10": 1.65, "HSE06-D3(BJ)": 1.75, "rev-vdW-DF2": 1.52, "RPBE": 1.58, "ωB97M-V": 1.63}], "agreement": {"margin": 0.03, "all methods but RPBE": {"on_each_member's_sign": {"agree": 2, "disagree": 0}, "on_each_pair's_order": {"agree": 1, "disagree": 0}}, "all methods": {"on_each_member's_sign": {"agree": 2, "disagree": 0}, "on_each_pair's_order": {"agree": 0, "disagree": 1}}, "HSE06-D3(BJ) against r²SCAN+rVV10": {"on_each_member's_sign": {"agree": 2, "disagree": 0}, "on_each_pair's_order": {"agree": 1, "disagree": 0}, "mean_difference": 0.115, "mean_absolute_difference_as_percent_of_the_mean_size": 6.5, "mean_absolute_difference_in_changes_between_members_as_percent_of_their_mean_size": 12.0}, "rev-vdW-DF2 against r²SCAN+rVV10": {"on_each_member's_sign": {"agree": 2, "disagree": 0}, "on_each_pair's_order": {"agree": 1, "disagree": 0}, "mean_difference": -0.17, "mean_absolute_difference_as_percent_of_the_mean_size": 9.6, "mean_absolute_difference_in_changes_between_members_as_percent_of_their_mean_size": 32.0}, "ωB97M-V against r²SCAN+rVV10": {"on_each_member's_sign": {"agree": 2, "disagree": 0}, "on_each_pair's_order": {"agree": 1, "disagree": 0}, "mean_difference": 0.005, "mean_absolute_difference_as_percent_of_the_mean_size": 1.4, "mean_absolute_difference_in_changes_between_members_as_percent_of_their_mean_size": 20.0}, "RPBE against r²SCAN+rVV10": {"on_each_member's_sign": {"agree": 2, "disagree": 0}, "on_each_pair's_order": {"agree": 0, "disagree": 1}, "mean_difference": -0.25, "mean_absolute_difference_as_percent_of_the_mean_size": 14.1, "mean_absolute_difference_in_changes_between_members_as_percent_of_their_mean_size": 144.0}}}, {"quantity": "the saddle's energy from the gas, in eV", "methods_and_checks": ["Plane-wave PAW DFT on slabs in the DFT code, with no zero-point terms. A learned potential proposed the structures, r²SCAN+rVV10 converged them, and any other method is a single point on those. This sort of step hasn't been checked against measurements. Where 17 of our saddles' energies from the gas were set against experiments, mostly for small molecules on silicon and metals, r²SCAN+rVV10 was off by 0.38 eV on average (70% of their mean size), and too low in 16. On the same structures the error was 0.30 eV (55%) in rev-vdW-DF2, 0.28 eV (51%) in RPBE. RPBE has no dispersion term, so can put a state that dispersion binds, as it does a large adsorbed molecule, far too high. The methods' agreement is therefore also counted without it."], "members": [{"member": "Ge(100)-(2×1), with one H on each dimer atom", "r²SCAN+rVV10": 0.68, "HSE06-D3(BJ)": 0.44, "rev-vdW-DF2": 0.64, "RPBE": 1.47, "ωB97M-V": 0.69}, {"member": "Si(100)-(2×1), with one H on each dimer atom", "r²SCAN+rVV10": 0.71, "HSE06-D3(BJ)": 0.46, "rev-vdW-DF2": 0.69, "RPBE": 1.58, "ωB97M-V": 0.68}], "agreement": {"margin": 0.03, "all methods but RPBE": {"on_each_member's_sign": {"agree": 2, "disagree": 0}, "on_each_pair's_order": {"agree": 0, "disagree": 0, "too_close_to_tell": 1}}, "all methods": {"on_each_member's_sign": {"agree": 2, "disagree": 0}, "on_each_pair's_order": {"agree": 0, "disagree": 0, "too_close_to_tell": 1}}, "HSE06-D3(BJ) against r²SCAN+rVV10": {"on_each_member's_sign": {"agree": 2, "disagree": 0}, "on_each_pair's_order": {"agree": 0, "disagree": 0, "too_close_to_tell": 1}, "mean_difference": -0.245, "mean_absolute_difference_as_percent_of_the_mean_size": 35.3, "mean_absolute_difference_in_changes_between_members_as_percent_of_their_mean_size": null}, "rev-vdW-DF2 against r²SCAN+rVV10": {"on_each_member's_sign": {"agree": 2, "disagree": 0}, "on_each_pair's_order": {"agree": 0, "disagree": 0, "too_close_to_tell": 1}, "mean_difference": -0.03, "mean_absolute_difference_as_percent_of_the_mean_size": 4.3, "mean_absolute_difference_in_changes_between_members_as_percent_of_their_mean_size": null}, "ωB97M-V against r²SCAN+rVV10": {"on_each_member's_sign": {"agree": 2, "disagree": 0}, "on_each_pair's_order": {"agree": 0, "disagree": 0, "too_close_to_tell": 1}, "mean_difference": -0.01, "mean_absolute_difference_as_percent_of_the_mean_size": 2.9, "mean_absolute_difference_in_changes_between_members_as_percent_of_their_mean_size": null}, "RPBE against r²SCAN+rVV10": {"on_each_member's_sign": {"agree": 2, "disagree": 0}, "on_each_pair's_order": {"agree": 0, "disagree": 0, "too_close_to_tell": 1}, "mean_difference": 0.83, "mean_absolute_difference_as_percent_of_the_mean_size": 119.4, "mean_absolute_difference_in_changes_between_members_as_percent_of_their_mean_size": null}}}, {"quantity": "the adsorption energy, in eV", "methods_and_checks": ["Plane-wave PAW DFT on slabs in the DFT code, with no zero-point terms. A learned potential proposed the structures, r²SCAN+rVV10 converged them, and any other method is a single point on those. This sort of step hasn't been checked against measurements. Where 17 of our saddles' energies from the gas were set against experiments, mostly for small molecules on silicon and metals, r²SCAN+rVV10 was off by 0.38 eV on average (70% of their mean size), and too low in 16. On the same structures the error was 0.30 eV (55%) in rev-vdW-DF2, 0.28 eV (51%) in RPBE. RPBE has no dispersion term, so can put a state that dispersion binds, as it does a large adsorbed molecule, far too high. The methods' agreement is therefore also counted without it."], "members": [{"member": "Ge(100)-(2×1), with one H on each dimer atom", "r²SCAN+rVV10": -0.56, "HSE06-D3(BJ)": -0.79, "rev-vdW-DF2": -0.46, "RPBE": 0.51, "ωB97M-V": -0.67}, {"member": "Si(100)-(2×1), with one H on each dimer atom", "r²SCAN+rVV10": -0.45, "HSE06-D3(BJ)": -0.65, "rev-vdW-DF2": -0.41, "RPBE": 0.41, "ωB97M-V": -0.55}], "agreement": {"margin": 0.03, "all methods but RPBE": {"on_each_member's_sign": {"agree": 2, "disagree": 0}, "on_each_pair's_order": {"agree": 1, "disagree": 0}}, "all methods": {"on_each_member's_sign": {"agree": 0, "disagree": 2}, "on_each_pair's_order": {"agree": 0, "disagree": 1}}, "HSE06-D3(BJ) against r²SCAN+rVV10": {"on_each_member's_sign": {"agree": 2, "disagree": 0}, "on_each_pair's_order": {"agree": 1, "disagree": 0}, "mean_difference": -0.215, "mean_absolute_difference_as_percent_of_the_mean_size": 42.6, "mean_absolute_difference_in_changes_between_members_as_percent_of_their_mean_size": 27.3}, "rev-vdW-DF2 against r²SCAN+rVV10": {"on_each_member's_sign": {"agree": 2, "disagree": 0}, "on_each_pair's_order": {"agree": 1, "disagree": 0}, "mean_difference": 0.07, "mean_absolute_difference_as_percent_of_the_mean_size": 13.9, "mean_absolute_difference_in_changes_between_members_as_percent_of_their_mean_size": 54.5}, "ωB97M-V against r²SCAN+rVV10": {"on_each_member's_sign": {"agree": 2, "disagree": 0}, "on_each_pair's_order": {"agree": 1, "disagree": 0}, "mean_difference": -0.105, "mean_absolute_difference_as_percent_of_the_mean_size": 20.8, "mean_absolute_difference_in_changes_between_members_as_percent_of_their_mean_size": 9.1}, "RPBE against r²SCAN+rVV10": {"on_each_member's_sign": {"agree": 0, "disagree": 2}, "on_each_pair's_order": {"agree": 0, "disagree": 1}, "mean_difference": 0.965, "mean_absolute_difference_as_percent_of_the_mean_size": 191.1, "mean_absolute_difference_in_changes_between_members_as_percent_of_their_mean_size": 190.9}}}, {"quantity": "the reaction energy, in eV", "methods_and_checks": ["Plane-wave PAW DFT on slabs in the DFT code, with no zero-point terms. A learned potential proposed the structures, r²SCAN+rVV10 converged them, and any other method is a single point on those. This sort of step hasn't been checked against measurements. Where 17 of our saddles' energies from the gas were set against experiments, mostly for small molecules on silicon and metals, r²SCAN+rVV10 was off by 0.38 eV on average (70% of their mean size), and too low in 16. On the same structures the error was 0.30 eV (55%) in rev-vdW-DF2, 0.28 eV (51%) in RPBE. RPBE has no dispersion term, so can put a state that dispersion binds, as it does a large adsorbed molecule, far too high. The methods' agreement is therefore also counted without it."], "members": [{"member": "Ge(100)-(2×1), with one H on each dimer atom", "r²SCAN+rVV10": 1.34, "HSE06-D3(BJ)": 1.23, "rev-vdW-DF2": 1.23, "RPBE": 1.26, "ωB97M-V": 1.25}, {"member": "Si(100)-(2×1), with one H on each dimer atom", "r²SCAN+rVV10": 1.2, "HSE06-D3(BJ)": 1.09, "rev-vdW-DF2": 1.11, "RPBE": 1.18, "ωB97M-V": 1.08}], "agreement": {"margin": 0.03, "all methods but RPBE": {"on_each_member's_sign": {"agree": 2, "disagree": 0}, "on_each_pair's_order": {"agree": 1, "disagree": 0}}, "all methods": {"on_each_member's_sign": {"agree": 2, "disagree": 0}, "on_each_pair's_order": {"agree": 1, "disagree": 0}}, "HSE06-D3(BJ) against r²SCAN+rVV10": {"on_each_member's_sign": {"agree": 2, "disagree": 0}, "on_each_pair's_order": {"agree": 1, "disagree": 0}, "mean_difference": -0.11, "mean_absolute_difference_as_percent_of_the_mean_size": 8.7, "mean_absolute_difference_in_changes_between_members_as_percent_of_their_mean_size": 0.0}, "rev-vdW-DF2 against r²SCAN+rVV10": {"on_each_member's_sign": {"agree": 2, "disagree": 0}, "on_each_pair's_order": {"agree": 1, "disagree": 0}, "mean_difference": -0.1, "mean_absolute_difference_as_percent_of_the_mean_size": 7.9, "mean_absolute_difference_in_changes_between_members_as_percent_of_their_mean_size": 14.3}, "ωB97M-V against r²SCAN+rVV10": {"on_each_member's_sign": {"agree": 2, "disagree": 0}, "on_each_pair's_order": {"agree": 1, "disagree": 0}, "mean_difference": -0.105, "mean_absolute_difference_as_percent_of_the_mean_size": 8.3, "mean_absolute_difference_in_changes_between_members_as_percent_of_their_mean_size": 21.4}, "RPBE against r²SCAN+rVV10": {"on_each_member's_sign": {"agree": 2, "disagree": 0}, "on_each_pair's_order": {"agree": 1, "disagree": 0}, "mean_difference": -0.05, "mean_absolute_difference_as_percent_of_the_mean_size": 3.9, "mean_absolute_difference_in_changes_between_members_as_percent_of_their_mean_size": 42.9}}}]}